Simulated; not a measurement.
{"material": "amorphous Si₈₄Mg₁₆ oxide", "family": "silicate glasses and oxynitrides", "design": {"base": "Si", "second": "Mg", "second_percent": 16, "third": null, "third_percent": 0, "fourth": null, "fourth_percent": 0, "nitrogen": 0}, "nominal_atomic_percent": {"Mg": 5.63, "O": 64.79, "Si": 29.58}, "method": "One cell of this glass, which learned potentials quenched from the melt and DFT then relaxed. One cell's values scatter about the glass's. Springs kept the hot anions from pairing. So fast a quench leaves more disorder than a real glass has, and the composition may really crystallise or unmix. VASP then calculated the cells in r²SCAN+rVV10 at one k-point, without spin. A cell counts as relaxed if no force is over 0.15 eV/Å. A learned potential proposes how the ions follow a strain or a field, and directions in which it slides are pinned. That can leave one cell's modulus a fifth too high. The moduli are Voigt's averages, an upper bound. Neighbours are counted within 1.32 times the cation's usual distance to its three nearest anions, and their means are over the cations. The mean bond length averages each kind of bond's median. The formation energy is from the elements' crystals and molecules, whose runs had their own cutoff and k-meshes, with no correction. The electrons' responses are plain r²SCAN's. The spectrum is of independent electrons on a finer mesh, with the empty bands raised by HSE06's shift. Tauc's line is fitted where α is 30,000 to 200,000 per cm, and no gap is given where it ends well below the cells' lowest transitions. The index is at 633 nm, from ε∞ in a finite field, with that spectrum's dispersion.", "check_against_measurements": {"summary": "Against measurements on dense films and bulk glasses of oxides and oxynitrides, this method's mean error, and its root-mean-square error in a change, were: density 1% low and 5% (45 cases); Young's modulus 18% low and 21% (29 cases); index 1% high and 3% (34 cases); dielectric constant κ 3% low and 37% (76 cases); Tauc gap 13% low and 23% (31 cases, and 1 with no value). Over amorphous materials of all sorts, they were 1% high and 2% for 50 bond lengths, and 1% high and 13% for 53 coordination numbers. No formation energy or thermal conductivity was compared.", "properties": {"density": {"bar": "met", "least_change_taken_as_resolved": "12%"}, "Young's modulus": {"bar": "missed, with an error in a change of 21% (23% among films), against a bar of 11% and 64% for predicting no change", "least_change_taken_as_resolved": "26%"}, "refractive index": {"bar": "missed, with an error in a change of 4.1% among films, against a bar of 3.5% and 19% for predicting no change", "least_change_taken_as_resolved": "7%"}, "dielectric constant κ": {"bar": "missed, with an error in a change of 37% (45% among films), against a bar of 15% and 90% for predicting no change", "least_change_taken_as_resolved": "45%"}, "Tauc gap": {"bar": "missed, with an error in a change of 23%, against a bar of 9% and 39% for predicting no change", "least_change_taken_as_resolved": "26%"}, "mean bond length": {"bar": "missed, with an error in a change of 2.7% among films, against a bar of 2% and 22% for predicting no change", "least_change_taken_as_resolved": "4%"}, "mean coordination number": {"bar": "missed, with an error in a change of 13% (15% among films), against a bar of 10% and 69% for predicting no change", "least_change_taken_as_resolved": "17%"}}}, "atoms_in_the_cell": {"Mg": 6, "O": 66, "Si": 30}, "density_g_per_cm3": 2.252, "youngs_modulus_gpa": 71.567, "mean_coordination": 4.028, "mean_bond_length_angstrom": 1.686, "formation_energy_ev_per_atom": -2.977, "static_dielectric_constant": 4.38, "refractive_index": 1.475, "tauc_gap_ev": 7.041, "bulk_modulus_gpa": 43.015, "shear_modulus_gpa": 29.266, "electronic_dielectric_constant": 2.152, "hse06_gap_between_levels_at_gamma_ev": 5.898, "failures": [], "structure_from_the_learned_potential": {"cubic_cell_side_angstrom": 11.496, "positions_angstrom": {"Mg": [[0.276, 9.899, 6.988], [1.278, 9.848, 4.41], [8.658, 3.137, 1.692], [5.729, 2.711, 3.012], [0.142, 5.228, 1.425], [11.449, 8.082, 0.58]], "O": [[8.485, 6.374, 2.354], [1.367, 10.359, 2.607], [0.115, 1.038, 1.609], [8.004, 3.094, 3.418], [1.191, 7.69, 4.404], [2.025, 4.428, 0.965], [2.076, 5.361, 3.38], [8.215, 9.289, 1.955], [7.717, 0.262, 10.148], [5.096, 0.977, 3.231], [6.398, 3.065, 1.215], [0.6, 1.783, 9.092], [9.587, 5.605, 7.261], [4.368, 10.302, 7.31], [1.616, 4.019, 9.898], [5.165, 2.693, 7.488], [8.915, 0.691, 5.647], [0.827, 8.535, 10.476], [10.016, 0.555, 7.94], [1.551, 2.84, 2.986], [0.495, 10.661, 8.907], [7.771, 2.026, 7.691], [7.065, 4.588, 7.667], [7.611, 10.937, 7.71], [8.084, 5.441, 4.733], [7.872, 7.241, 11.396], [0.973, 7.033, 1.834], [4.37, 10.068, 2.112], [10.176, 7.079, 4.23], [6.886, 3.219, 5.553], [5.621, 7.313, 10.013], [2.025, 10.204, 6.189], [7.755, 8.026, 4.25], [8.973, 4.387, 9.405], [8.707, 0.287, 1.098], [10.686, 10.005, 1.226], [5.919, 8.01, 2.397], [4.001, 10.451, 4.619], [5.435, 5.502, 0.439], [10.685, 3.501, 2.009], [2.552, 2.974, 7.704], [3.726, 0.885, 8.809], [7.617, 9.151, 9.677], [0.127, 5.559, 5.688], [7.886, 6.772, 8.803], [3.504, 1.01, 6.212], [3.336, 7.741, 3.005], [10.324, 0.435, 10.521], [9.651, 3.617, 5.644], [4.057, 3.438, 11.111], [11.206, 10.826, 5.334], [4.106, 7.893, 0.532], [0.044, 3.82, 7.621], [8.766, 2.421, 11.201], [3.308, 5.899, 10.537], [9.493, 11.015, 3.415], [4.119, 3.764, 2.679], [8.427, 4.715, 0.44], [2.952, 9.965, 9.572], [5.528, 10.611, 9.552], [10.87, 1.659, 4.023], [1.345, 10.941, 11.439], [6.45, 10.258, 3.696], [11.246, 8.145, 6.522], [6.55, 3.763, 10.292], [10.352, 6.449, 0.49]], "Si": [[2.766, 4.424, 10.972], [4.11, 10.797, 8.83], [3.751, 1.902, 7.538], [1.443, 9.933, 10.159], [3.468, 10.866, 6.073], [8.795, 6.28, 0.788], [8.229, 3.816, 4.806], [8.639, 6.717, 3.931], [0.057, 2.282, 2.677], [1.2, 3.189, 8.558], [7.091, 10.596, 9.217], [4.977, 10.94, 3.388], [2.594, 4.026, 2.57], [10.631, 4.602, 6.527], [6.673, 3.109, 7.145], [0.617, 11.002, 1.395], [8.555, 0.682, 7.211], [10.167, 0.318, 4.648], [11.108, 0.538, 9.122], [4.401, 8.457, 2.014], [11.391, 7.146, 5.329], [8.87, 0.799, 11.086], [4.622, 6.664, 11.127], [9.271, 10.501, 1.938], [7.209, 7.625, 9.978], [8.355, 5.359, 8.241], [8.117, 3.801, 10.61], [7.07, 8.916, 3.09], [5.554, 3.882, 0.144], [1.931, 6.96, 3.109]]}}, "structure_relaxed_by_dft": {"cubic_cell_side_angstrom": 11.467, "positions_angstrom": {"Mg": [[0.298, 9.858, 6.982], [1.256, 9.826, 4.407], [8.625, 3.154, 1.68], [5.746, 2.731, 2.999], [0.128, 5.218, 1.398], [11.406, 8.063, 0.578]], "O": [[8.446, 6.33, 2.358], [1.373, 10.335, 2.607], [0.12, 1.045, 1.596], [7.975, 3.071, 3.405], [1.177, 7.679, 4.386], [2.021, 4.423, 0.972], [2.094, 5.359, 3.386], [8.215, 9.232, 1.953], [7.701, 0.272, 10.128], [5.11, 0.998, 3.208], [6.397, 3.065, 1.198], [0.603, 1.767, 9.069], [9.563, 5.601, 7.218], [4.381, 10.283, 7.292], [1.587, 4.006, 9.89], [5.14, 2.689, 7.478], [8.88, 0.705, 5.635], [0.815, 8.498, 10.447], [9.974, 0.562, 7.939], [1.545, 2.839, 2.994], [0.49, 10.621, 8.883], [7.751, 2.042, 7.691], [7.037, 4.598, 7.643], [7.568, 10.922, 7.689], [8.057, 5.412, 4.737], [7.814, 7.239, 11.394], [0.968, 7.011, 1.822], [4.372, 10.061, 2.086], [10.145, 7.052, 4.211], [6.86, 3.198, 5.544], [5.598, 7.304, 9.96], [2.043, 10.141, 6.172], [7.724, 7.996, 4.254], [8.968, 4.345, 9.353], [8.688, 0.274, 1.116], [10.672, 9.977, 1.223], [5.9, 7.983, 2.388], [4.028, 10.433, 4.6], [5.418, 5.491, 0.421], [10.651, 3.506, 2.001], [2.537, 2.976, 7.686], [3.697, 0.88, 8.791], [7.613, 9.137, 9.657], [0.133, 5.531, 5.653], [7.899, 6.751, 8.81], [3.482, 1.003, 6.194], [3.321, 7.75, 2.995], [10.308, 0.415, 10.515], [9.625, 3.586, 5.632], [4.042, 3.422, 11.071], [11.19, 10.823, 5.358], [4.088, 7.88, 0.517], [0.031, 3.807, 7.608], [8.756, 2.413, 11.181], [3.288, 5.885, 10.494], [9.486, 10.949, 3.431], [4.122, 3.758, 2.668], [8.404, 4.711, 0.413], [2.943, 9.917, 9.538], [5.509, 10.587, 9.554], [10.823, 1.659, 4.004], [1.354, 10.912, 11.405], [6.456, 10.242, 3.663], [11.209, 8.12, 6.505], [6.534, 3.75, 10.239], [10.308, 6.446, 0.489]], "Si": [[2.752, 4.412, 10.944], [4.099, 10.766, 8.815], [3.728, 1.899, 7.519], [1.439, 9.893, 10.13], [3.477, 10.828, 6.05], [8.751, 6.272, 0.788], [8.203, 3.787, 4.799], [8.605, 6.686, 3.931], [0.053, 2.285, 2.668], [1.187, 3.18, 8.543], [7.069, 10.576, 9.203], [4.984, 10.93, 3.36], [2.594, 4.021, 2.573], [10.605, 4.582, 6.502], [6.645, 3.113, 7.138], [0.625, 10.98, 1.39], [8.521, 0.693, 7.203], [10.139, 0.321, 4.651], [11.078, 0.527, 9.107], [4.39, 8.449, 1.995], [11.359, 7.12, 5.312], [8.854, 0.793, 11.075], [4.604, 6.653, 11.077], [9.257, 10.457, 1.947], [7.19, 7.614, 9.955], [8.345, 5.347, 8.215], [8.103, 3.782, 10.566], [7.056, 8.882, 3.08], [5.543, 3.87, 0.124], [1.927, 6.952, 3.098]]}}, "run_times": ["melt and quench on the learned potential PET-MAD-S 1.6 (with VASP's single points, to correct its pressure), 4 runs (99 to 102 atoms): 4,656 to 7,473 s each on 4 vCPUs (AMD EPYC).", "r²SCAN+rVV10 relaxation in VASP, 6 runs (99 to 102 atoms): 273 to 604 s each on 16 vCPUs (AMD EPYC, Intel Xeon).", "r²SCAN response to a field in VASP, 4 runs (99 to 102 atoms): 1,026 to 1,936 s each on 16 vCPUs (AMD EPYC).", "r²SCAN+rVV10 force constants in VASP, 4 runs (99 to 102 atoms): 601 to 747 s each on 16 vCPUs (AMD EPYC, Intel Xeon).", "r²SCAN+rVV10 elastic constants in VASP, 6 runs (99 to 102 atoms): 691 to 1,237 s each on 16 vCPUs (AMD EPYC, Intel Xeon).", "HSE06 levels in VASP, 4 runs (99 to 102 atoms): 133 to 196 s each on 16 vCPUs (AMD EPYC, Intel Xeon).", "r²SCAN optical spectrum in VASP, 4 runs (99 to 102 atoms): 618 to 962 s each on 16 vCPUs (AMD EPYC).", "melt and quench on the learned potential PET-MAD-S 1.6, 2 runs (100 atoms): 2,757 to 2,894 s each on 4 vCPUs (Intel Xeon).", "r²SCAN response to a field in VASP (again, by damped steps, as the Born charges had missed their sum rule), 2 runs (99 to 102 atoms): 1,945 to 2,144 s each on 16 vCPUs (AMD EPYC)."]}